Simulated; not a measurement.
{"what": "Modifying a surface, as before an etch: N replaced by 3 F, on GaN(0001), with three F for every four top Ga atoms", "coverage": "1 exchange in the cell, which is 1.0 per nm², or 1/12 for each (1×1) cell of the unreconstructed face", "series": "The coverage changes, through 1, 2, 3, 4 and 6 in the cell.", "method": "Plane-wave PAW DFT in our DFT code, with a smooth cutoff centred on 570 eV, a Γ-centred 2×2 mesh, a dipole correction, and Gaussian smearing of 0.02 eV, extrapolated to zero. Slabs and gases were relaxed in r²SCAN+rVV10. RPBE, rev-vdW-DF2 and HSE06 are single points on the r²SCAN+rVV10 structures and lattice, and of those only rev-vdW-DF2 has dispersion. The cell keeps the untreated lattice, so a modified layer can be strained. Energies have no zero-point, thermal or spin–orbit terms, and none is a barrier. Each slab's energy had a search for lower electronic states, spin-polarised ones included (a lighter one in HSE06). Each gas is the lowest of a few shapes, in each functional's own lowest spin, which needn't be the measured ground state.", "starting_surface": "Ga₄₈F₉H₉N₄₈, over 104.9 Å². The slab was cut from the bulk crystal, with 4 bilayers, and H on three in four of the back's N atoms, which fills its bands. The lowest 2 bilayers and those H are held. The top's arrangement is the lowest in DFT of several that annealing with the learned potential PET-MAD-S proposed. The slab is undoped, so the field of the crystal's spontaneous polarisation isn't screened by carriers. In the pattern that was calculated for this cell, two F in three lean into uneven bridges.", "search": "Basin hopping with short anneals, on the learned potentials PET-MAD-XS and PET-MAD-S (1.6), which have no spin, tried 4,226 structures, with the added atoms on the surface, in its bonds and beneath it. The lowest structures on like materials were also tried here, first on a learned potential. The surface's own atoms could move, but none was added or lost beyond the exchange, which fixes only the net composition. A structure didn't count if a molecule had come off, if two like added atoms had bonded, if one lay among the held atoms, or if it stood over 6 Å above the starting top. DFT calculated 16 of them and relaxed 16, with PET-MAD-S choosing the optimiser's steps. The lowest in this cell needn't be the real surface's form, nor one that it can reach.", "known_errors": "This surface's values haven't been checked against measurements. On elemental metals, r²SCAN+rVV10 overbound 14 measured adatoms by a mean 12% of their bonds (0.41 eV), and RPBE erred by 5%. Against nine measured enthalpies of reactions among main-group gases, the bare electronic energies were off by a mean 2% (0.16 eV) in r²SCAN+rVV10, 8% in RPBE, 5% in rev-vdW-DF2 and 2% in HSE06. Against four of tungsten's fluorides, which also lack spin–orbit coupling, r²SCAN+rVV10 overbound by a mean 7% (0.9 eV). Removal energies haven't been checked against measurements, and aren't etch rates. They can jump by several eV between coverages, with how well the hole heals. Of about 1,600 whose remaining atoms another calculation also reached, a fifth were over 10% lower with the rest in its lowest known form. RPBE's removal energies can be far below the others'. In one test each on Si, TiN and HfO₂, relaxing the slabs in RPBE at its own volume raised them by 1, 5 and 19% (up to 0.65 eV), which closed under a fifth of that difference. A second search, twice as hard and from another seed, ended over 0.05 eV a cell above or below the first in 3 of 78 plain overlayers, and in 33 of 76 rebuilt layers. Those 33 differed by a median 3% of the mean reaction energy (0.04 eV), and four by over 10%. On the same structures and one k-point, VASP differed from our DFT code by a mean 0.7% in both 173 reaction energies (0.01 eV) and 100 removal energies (0.03 eV). Lower structures can still have been missed. A rebuilt layer's shift of levels depends on the structure that its search ended in, which all the methods share. In 76 such layers a second search moved it by a mean 22% (0.24 eV) in r²SCAN+rVV10, and by up to 2 eV, with a change of sign. It moved 78 plain overlayers' shifts by a mean 4%, and seven of those by 0.05 to 0.5 eV.", "lowest_structure_in_r²SCAN+rVV10": "Back bonds broken in the cell, besides those of the atoms that were exchanged: 1 (1 of them to the starting surface's bridging OH, NHₓ or F). Added atoms that lie beneath a neighbour: 1. New bonds among the surface's own atoms: 3 Ga–F.", "reaction_energies_eV (negative is downhill)": [{"reaction": "N(surface) + 3 HF(g) → 3 F(surface) + NH₃(g)", "mean_from_the_starting_surface": {"r²SCAN+rVV10": -3.36, "RPBE": -1.81, "rev-vdW-DF2": -2.68, "HSE06": -2.37}, "methods_on_its_sign": "they agree"}, {"reaction": "N(surface) + 3/2 F₂(g) → 3 F(surface) + 1/2 N₂(g)", "mean_from_the_starting_surface": {"r²SCAN+rVV10": -10.8, "RPBE": -9.1, "rev-vdW-DF2": -9.97, "HSE06": -9.99}, "methods_on_its_sign": "they agree"}], "taking_off_an_atom": {"about": "The energy to take one atom of the surface into the gas, alone or with ligands from within 5 Å. PET-MAD-S ranked up to 12 unlike atoms that have enough within that reach, mostly with only their own and the nearest others, and DFT relaxed what the easiest of those left behind. That had no further search, so each value is an upper bound on its reaction's energy in this cell. A lone atom was taken from a modified site. Bonds and moves are net changes, since a like atom can drop into the hole. Only these products were tried.", "from_this_surface": [{"leaves_as": "GaF₃(g)", "its_unpaired_electrons_in_r²SCAN+rVV10": 0, "energy_eV": {"r²SCAN+rVV10": 5.25, "RPBE": 3.01, "rev-vdW-DF2": 4.52, "HSE06": 4.03}, "methods_on_the_sign": "they agree", "bonds_cut": {"Ga–N": 2, "Ga–F": 3}, "net_bonds_gained_by_the_rest": {"Ga–F": -2}, "its_ligands": "It had 3 of its 3 ligands already.", "atoms_tried": 12, "largest_move_of_the_rest_Å": 1.04}]}, "the_modified_layer": {"about": "All in r²SCAN+rVV10, as means over each group. For the surface's own atoms, two numbers are the values before and after the modification. Bonds are judged by distance. A back bond joins two of the starting surface's atoms, other than H and terminal groups, and counts as broken once it's 25% longer or another atom has gone into it. ICOHP (more negative for a stronger covalent bond, and not a bond energy) and the bond order ICOBI come from our DFT code's own, still provisional projection, and compare only between bonds of the same elements. Bader's charges are left out where their basins are in doubt. Löwdin's depend on the projection, and show only trends. The starting surface already has atoms like the added ones, so which count as added, here and in the structure, goes only by matching their places, and differs from the net change. That also counts any contact that has only slipped across our limit for a bond, with hardly a move.", "added_atoms": [{"atoms": "2 F, bonded to 2 Ga", "height_over_those_Å": 1.23, "Bader_charge_e": -0.76, "Löwdin_charge_e": -0.45, "F–Ga": {"length_Å": 2.028, "range_Å": [1.93, 2.14], "ICOHP_eV": -3.62, "ICOBI": 0.34}}, {"atoms": "1 F, bonded to 2 Ga, with at least one of those over 0.6 Å above it", "height_over_those_Å": 0.37, "Bader_charge_e": -0.81, "Löwdin_charge_e": -0.42, "F–Ga": {"length_Å": 2.072, "range_Å": [1.9, 2.25], "ICOHP_eV": -3.3, "ICOBI": 0.28}}], "net_change_in_the_count_of_F_atoms, by_their_bonds_to_atoms_other_than_H": {"F with 1": -2, "F with 2": 4, "F with 3": 1}, "lowest_and_highest_added_atom_over_the_starting_top_Å": [-2.7, -0.39], "mean_distance_to_the_nearest_like_added_atom_Å": {"F": 4.22}, "the_surface's_atoms": [{"atoms": "4 Ga, bonded to 1 F of the added atoms", "rise_Å": 0.11, "Bader_charge_e": [1.77, 1.83], "change_of_Löwdin_charge_e": 0.06, "back_bonds_an_atom": {"before": 4.0, "kept": 3.5, "lost_in_the_exchange": 0.5, "new": {"F": 0.2}}, "kept_back_bonds": {"to": "F, N", "length_Å": [1.939, 2.001], "ICOHP_eV": [-5.45, -5.04], "ICOBI": [0.61, 0.579]}}, {"atoms": "1 Ga, bonded to 2 F of the added atoms", "rise_Å": 0.31, "Bader_charge_e": [1.8, 1.97], "change_of_Löwdin_charge_e": 0.12, "back_bonds_an_atom": {"before": 4.0, "kept": 3.0, "lost_in_the_exchange": 1.0, "new": {"F": 1.0}}, "kept_back_bonds": {"to": "F, N", "length_Å": [1.943, 1.974], "ICOHP_eV": [-5.3, -4.97], "ICOBI": [0.584, 0.53]}}], "broken_back_bonds_in_the_cell": 1}, "levels_eV": {"about": "The edges are the highest filled and lowest empty levels on the mesh, from the vacuum over the top face. The whole slab's are often states of its untreated back, so the upper half's take only levels with a third or more of their weight above about the starting slab's middle, and can jump by 1 eV or more as a level crosses that share. They are a thin slab's, which may be surface states, and aren't the bulk's ionisation energy or electron affinity.", "edges": {"r²SCAN+rVV10": {"before": {"whole_slab": [-8.38, -5.87], "upper_half": [-8.38, -5.87]}, "after": {"whole_slab": [-7.92, -5.38], "upper_half": [-7.92, -5.38]}}, "HSE06": {"before": {"whole_slab": [-8.98, -5.65], "upper_half": [-8.98, -4.97]}, "after": {"whole_slab": [-8.52, -5.18], "upper_half": [-8.52, -4.48]}}}, "rise_of_the_vacuum_level_over_the_held_atoms'_potential": {"r²SCAN+rVV10": -0.47, "RPBE": -0.45, "rev-vdW-DF2": -0.44, "HSE06": -0.46}}, "other_structures": {"others_that_r²SCAN+rVV10_relaxed_to_within_0.01_to_0.2_eV_a_cell": 3}, "structure": {"about": "Relaxed in r²SCAN+rVV10, in Cartesian Å, and without its 57 deepest atoms.", "cell": [[11.006, 0.0, 0.0], [-5.503, 9.531, 0.0], [0.0, 0.0, 31.0]], "added": ["F 0.05 6.67 12.79", "F 5.56 9.31 12.76", "F 3.67 6.38 10.47"], "others": ["F 2.09 2.48 13.07", "F 5.26 3.08 12.81", "F -2.34 4.61 12.70", "F -3.04 7.76 12.69", "F 5.83 0.04 12.69", "F 8.51 1.80 12.65", "F 2.88 7.68 12.57", "F 5.17 6.36 12.57", "F 2.95 5.13 12.54", "Ga 4.68 4.58 11.71", "Ga 1.64 6.38 11.69", "Ga 4.64 8.04 11.63", "Ga -3.76 9.43 11.43", "Ga -0.87 7.94 11.43", "Ga 1.86 3.14 11.42", "Ga 7.51 3.16 11.41", "Ga 4.69 1.64 11.40", "Ga -3.65 6.44 11.38", "Ga 1.77 9.52 11.37", "Ga -1.02 4.80 11.31", "Ga 10.00 1.54 11.30", "N 3.65 0.04 10.90", "N 0.88 4.75 10.87", "N 6.47 4.75 10.86", "N 0.87 1.55 10.79", "N 3.62 9.46 10.74", "N 3.68 3.20 10.73", "N 6.48 1.64 10.70", "N 0.94 7.91 10.68", "N -1.83 6.42 10.68", "N 6.33 7.91 10.65", "N -1.75 3.17 10.60", "Ga 6.43 4.76 8.88", "Ga 0.91 4.76 8.87", "Ga 3.67 0.02 8.86", "Ga 0.91 1.58 8.83", "Ga 3.67 3.18 8.82", "Ga 3.65 9.51 8.80", "Ga 0.92 7.94 8.79", "Ga 6.43 1.61 8.78", "Ga 6.40 7.94 8.77", "Ga -1.84 6.38 8.76", "Ga -1.82 3.18 8.71", "Ga 3.67 6.35 8.58", "N 1.82 3.18 8.17", "N 4.58 1.59 8.16", "N 1.84 0.00 8.16", "N 4.61 4.75 8.15", "N -0.92 7.97 8.14", "N 1.82 6.33 8.14", "N 7.32 6.34 8.14", "N -0.90 4.79 8.13", "N 1.83 9.53 8.13", "N 7.34 3.20 8.13", "N 10.09 1.56 8.13", "N 4.57 7.95 8.12"]}, "run_times": ["r²SCAN+rVV10 relaxation of the starting surface in our DFT code, with other functionals' single points (114 atoms): 426 s on 16 vCPUs (AMD EPYC).", "r²SCAN+rVV10 relaxations of a gas in our DFT code, with other functionals' single points, 5 runs (2 to 4 atoms): 56 to 1,851 s each on 8 vCPUs (AMD EPYC, Intel Xeon).", "r²SCAN+rVV10 relaxations with the treatment undone, in our DFT code (114 atoms): 731 s on 16 vCPUs (Intel Xeon).", "HSE06 single points in our DFT code, from r²SCAN+rVV10's states, 2 runs (114 to 116 atoms): 50 to 64 s each on one H100.", "basin hopping on the learned potentials PET-MAD-XS and PET-MAD-S (1.6), 2 runs (116 atoms): 1,029 to 1,090 s each on 16 vCPUs (AMD EPYC, Intel Xeon).", "r²SCAN+rVV10 relaxations of a coverage's candidates in our DFT code, with other functionals' single points (116 atoms): 13,601 s on 16 vCPUs (Intel Xeon).", "relaxations with a learned potential, and not DFT (116 atoms): 1 s on one shared H100.", "r²SCAN+rVV10 relaxations of the surfaces that products leave behind, in our DFT code, with other functionals' single points (112 atoms): 1,172 s on 16 vCPUs (Intel Xeon)."]}